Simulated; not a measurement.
{"formula": "C14H4Br10", "space_group": "P-1", "property": "refractive index and optical absorption", "method": {"name": "r²SCAN+rVV10 by independent particles, moved to HSE06's gap, without excitons, local fields, phonons or spin–orbit coupling", "program": "dft", "known_error": "In our tests on three crystals of molecules or rare-gas atoms the refractive index was 6 to 9% too high, partly because their relaxed cells are denser than the measured ones."}, "notes": ["Local fields, which are strong in a molecule or a molecular ion, would lower the index most along its bonds, and can halve the birefringence.", "The onsets rest on HSE06's gap, which is too narrow in such crystals, and leave out excitons, which lower a real edge and so take back much of that error, or reverse it. In our two tests, that gap lay 0.3 and 0.4 eV above the measured edge of absorption.", "Coordinates of k are in the reciprocal axes of the conventional cell.", "The remaining notes are on the crystal's structure and ground state.", "In a crystal of molecules, the gap in r²SCAN+rVV10 was typically 35 to 45% narrower than by G₀W₀ in our tests."], "structure": {"cell": {"a": 7.646, "b": 7.891, "c": 9.04, "alpha": 94.2, "beta": 106.74, "gamma": 111.52}, "sites": [["C", "2i", 0.0525, 0.4332, -0.0017], ["C", "2i", 0.0903, 0.7659, 0.0775], ["C", "2i", 0.1432, 0.8367, 0.2384], ["C", "2i", 0.174, 0.892, 0.9897], ["C", "2i", 0.2673, 0.0229, 0.3083], ["C", "2i", 0.3004, 0.0782, 0.057], ["C", "2i", 0.3459, 0.1447, 0.2168], ["H", "2i", 0.1392, 0.4377, 0.119], ["H", "2i", 0.1569, 0.4813, 0.9344], ["Br", "2i", 0.0403, 0.6749, 0.3655], ["Br", "2i", 0.1161, 0.8088, 0.7733], ["Br", "2i", 0.3224, 0.1102, 0.5228], ["Br", "2i", 0.4063, 0.2431, 0.9334], ["Br", "2i", 0.4922, 0.6032, 0.6908]], "relaxed_in": "r²SCAN+rVV10", "starting_structure": "a measured one from the Crystallography Open Database"}, "values": {"refractive_index_at_long_wavelengths": 1.96, "electronic_permittivity": 3.83, "refractive_index_at_589_nm": 2.02, "refractive_index_at_589_nm_by_polarisation": {"at 20° from a": 1.67, "at 38° from b": 2.14, "at 7° from c": 2.21}, "birefringence_at_long_wavelengths": 0.478, "birefringence_at_589_nm": 0.539, "abbe_number": 21, "onset_of_direct_absorption_at_1_per_μm_eV": 4.08, "onset_above_band_gap_eV": 0.61, "onset_of_direct_absorption_at_10_per_μm_eV": 4.58, "direct_absorption_at_589_nm_per_μm": 0, "efficiency_of_an_ideal_solar_cell_0.5_μm_thick_by_direct_absorption_percent": 0.1}, "ground_state": {"method": "r²SCAN+rVV10", "program": "dft", "energy_above_hull_meV_per_atom": 210, "magnetic_order": "none"}, "notes_on_the_results": {"notes": ["Every transition is moved up by 0.83 eV, which makes the least direct gap 3.59 eV, as in HSE06. The band gap in HSE06 is 3.47 eV, and without phonons nothing is absorbed between the two.", "The transition across r²SCAN+rVV10's least direct gap, at a point near k = (0.43, −0.27, 0), is forbidden or nearly so: its Kane energy 2|p|²/m is under 0.01 eV. The first transition at that point whose mean Kane energy is 1 eV or more lies 1.37 eV higher.", "Direct absorption that is under 1 per μm, but can still matter in a thick piece, begins at the least direct gap of 3.59 eV.", "Some polarisation reaches 1 per μm at 3.98 eV, and at 4.28 eV all of them do, a spread of 0.30 eV. The first polarisation lies at 44° from c and the last at 23° from a, 69° apart.", "Up to 11 eV, the mean ε₂, smoothed by 0.1 eV, has peaks of 8.1 at 5.0 eV, 1.7 at 6.7 eV and 4.7 at 9.2 eV."]}, "run_times": {"this_property": ["HSE06 single point with band energies (28 atoms, 3×3×3 k-mesh, bands at 10 k-points): 19 s on 32 vCPUs (AMD EPYC).", "r²SCAN+rVV10 single point with independent-particle optics (28 atoms, 48 k-points, 161 bands, k·p interpolation between the k-points): 51 s on 16 vCPUs (Intel Xeon).", "r²SCAN+rVV10 single point with independent-particle optics (28 atoms, 48 k-points, 1 k-point for the optics, 48 empty bands): 20 s on 16 vCPUs (AMD EPYC).", "Together these used 29 vCPU-minutes."]}}